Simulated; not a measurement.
{"formula": "V6RuIr5", "space_group": "Cmmm", "property": "magnetic moments under pressure", "method": {"name": "r²SCAN, from cells of slightly less and more volume with the shape and atoms relaxed, at 0 K", "program": "dft", "known_error": "In our tests of r²SCAN on three strongly magnetic metals, the net moment's fall with pressure was within 12% of the measured one in two of them, but three times too small in YFe₂, and in 29 crystals whose d ln m/d ln V was 1 or more, another meta-GGA found no magnetic order in half, and typically differed by a factor of two in the rest."}, "notes": ["The values leave out spin–orbit coupling.", "The remaining notes are on the crystal's structure and ground state.", "r²SCAN can give a metal moments that are too large, or that the real one lacks, and can choose the wrong order."], "caution": "The crystal's structure or ground state is in some doubt; see the notes after the results.", "structure": {"cell": {"a": 3.913, "b": 11.743, "c": 7.163}, "sites": [["V", "4k", 0, 0, 0.2464], ["V", "8n", 0, 0.3335, 0.2491], ["Ru", "2b", 0.5, 0, 0], ["Ir", "2c", 0.5, 0, 0.5], ["Ir", "4i", 0, 0.1671, 0], ["Ir", "4j", 0, 0.1665, 0.5]], "relaxed_in": "r²SCAN", "starting_structure": "a calculated one from the Alexandria database"}, "values": {"log_moment_slope_with_log_volume": 5.59, "hydrostatic_bulk_modulus_GPa": 267}, "ground_state": {"method": "r²SCAN", "program": "dft", "energy_above_hull_meV_per_atom": 64, "magnetic_order": "antiferromagnetic", "kind_of_order_is_decided_in_this_method": false}, "notes_on_the_results": {"notes": ["With 2% less and more volume (steps of 0.02 in ln V), and the shape and atoms relaxed, in the same magnetic order, the pressure changes by +5.57 and −5.12 GPa, which is a bulk modulus of 267 GPa. Each 1% of volume changes a by 0.35%, b by 0.35% and c by 0.30%.", "The integral of the spin density's size, which is 0.41 μB per atom, changes by −11.97% when squeezed and by +10.39% when stretched, so d ln m/d ln V is 5.59.", "The remaining notes are on the crystal's structure and ground state.", "The magnetic order is undecided, since the lowest states are too close to rank with confidence."]}, "run_times": {"this_property": ["r²SCAN relaxation in a fixed cell, 8 runs (24 atoms, 270 k-points, spin-polarised): from 2.2 min to 5.4 min (both of those: 3 steps) on 16 vCPUs (Intel Xeon), summing to 31 min."]}}